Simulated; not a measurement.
{"series": "MgCl₂ on one layer, parallel, on a common lattice", "what_changes": "the lower layer", "about": "These values are gathered from the members' own records, and the series may have further members that aren't given here. A pair of members is compared in the methods that have both. The methods disagree on it if two put it in opposite orders, each by more than any stated margin, and it's otherwise too close to tell if one is within that margin. Signs are counted likewise. A percentage is null where the mean size is within the margin. Agreement between methods doesn't show that they're right.", "quantities": [{"quantity": "the size of the change in the potential's step between the two hollow stackings, in mV", "methods_and_checks": ["Plane-wave PAW DFT in VASP, for free-standing layers with static nuclei, each in its method's own structure. Any values in HSE06 or the RPA are instead single points on the r²SCAN+rVV10 structures. Each layer's type of structure is assumed, and it may never have been made in that form. r²SCAN+rVV10's steps are 10% off measured ones in bilayers and 20% in thicker stacks, for BN and dichalcogenides. It puts MoS₂'s above those of WS₂, MoSe₂ and WSe₂, where the one study of all four puts it lowest. Barriers, binding energies and gaps weren't checked against measurements, and the one wall's width that was is 51% too large. "], "members": [{"member": "GaS", "r²SCAN+rVV10": 7.7, "LDA": 0.9, "HSE06-D3(BJ)": 9.2}, {"member": "H-MoTe₂", "r²SCAN+rVV10": 0.7, "LDA": 3.0, "HSE06-D3(BJ)": 0.9}, {"member": "HfS₂", "r²SCAN+rVV10": 32.6, "LDA": 58.4, "HSE06-D3(BJ)": 26.1}, {"member": "PtSe₂", "r²SCAN+rVV10": 60.9, "LDA": 98.4, "HSE06-D3(BJ)": 56.8}, {"member": "PtS₂", "r²SCAN+rVV10": 66.6, "LDA": 109.9, "HSE06-D3(BJ)": 58.4}, {"member": "SnS₂", "r²SCAN+rVV10": 17.2, "LDA": 31.6, "HSE06-D3(BJ)": 15.8}, {"member": "ZrS₂", "r²SCAN+rVV10": 35.2, "LDA": 64.7, "HSE06-D3(BJ)": 28.9}], "agreement": {"margin": 1.0, "all methods": {"on_each_member's_sign": {"agree": 5, "disagree": 0, "too_close_to_tell": 2}, "on_each_pair's_order": {"agree": 20, "disagree": 1}}, "LDA against r²SCAN+rVV10": {"on_each_member's_sign": {"agree": 5, "disagree": 0, "too_close_to_tell": 2}, "on_each_pair's_order": {"agree": 20, "disagree": 1}, "mean_difference": 20.9, "mean_absolute_difference_as_percent_of_the_mean_size": 72.2, "mean_absolute_difference_in_changes_between_members_as_percent_of_their_mean_size": 73.2}, "HSE06-D3(BJ) against r²SCAN+rVV10": {"on_each_member's_sign": {"agree": 6, "disagree": 0, "too_close_to_tell": 1}, "on_each_pair's_order": {"agree": 21, "disagree": 0}, "mean_difference": -3.54, "mean_absolute_difference_as_percent_of_the_mean_size": 12.8, "mean_absolute_difference_in_changes_between_members_as_percent_of_their_mean_size": 14.7}}}, {"quantity": "the barrier to sliding out of the lower hollow, in meV per cell"}, {"quantity": "the binding energy, in meV/Å²"}, {"quantity": "the spacing in the lower hollow, in Å", "methods_and_checks": ["Plane-wave PAW DFT in VASP, for free-standing layers with static nuclei, each in its method's own structure. Any values in HSE06 or the RPA are instead single points on the r²SCAN+rVV10 structures. Each layer's type of structure is assumed, and it may never have been made in that form. r²SCAN+rVV10's steps are 10% off measured ones in bilayers and 20% in thicker stacks, for BN and dichalcogenides. It puts MoS₂'s above those of WS₂, MoSe₂ and WSe₂, where the one study of all four puts it lowest. Barriers, binding energies and gaps weren't checked against measurements, and the one wall's width that was is 51% too large. "], "members": [{"member": "GaS", "r²SCAN+rVV10": 3.186, "LDA": 3.041}, {"member": "H-MoTe₂", "r²SCAN+rVV10": 3.46, "LDA": 3.303}, {"member": "HfS₂", "r²SCAN+rVV10": 3.099, "LDA": 2.923}, {"member": "MgCl₂", "r²SCAN+rVV10": 3.131, "LDA": 2.964}, {"member": "PtSe₂", "r²SCAN+rVV10": 3.213, "LDA": 3.044}, {"member": "PtS₂", "r²SCAN+rVV10": 3.139, "LDA": 2.917}, {"member": "SnS₂", "r²SCAN+rVV10": 3.153, "LDA": 2.969}, {"member": "ZrS₂", "r²SCAN+rVV10": 3.081, "LDA": 2.897}], "agreement": {"margin": 0.005, "all methods": {"on_each_member's_sign": {"agree": 8, "disagree": 0}, "on_each_pair's_order": {"agree": 24, "disagree": 2, "too_close_to_tell": 2}}, "LDA against r²SCAN+rVV10": {"on_each_member's_sign": {"agree": 8, "disagree": 0}, "on_each_pair's_order": {"agree": 24, "disagree": 2, "too_close_to_tell": 2}, "mean_difference": -0.176, "mean_absolute_difference_as_percent_of_the_mean_size": 5.5, "mean_absolute_difference_in_changes_between_members_as_percent_of_their_mean_size": 21.5}}}, {"quantity": "the gap in the hollow that is lower in r²SCAN+rVV10, in eV", "methods_and_checks": ["Plane-wave PAW DFT in VASP, for free-standing layers with static nuclei, each in its method's own structure. Any values in HSE06 or the RPA are instead single points on the r²SCAN+rVV10 structures. Each layer's type of structure is assumed, and it may never have been made in that form. r²SCAN+rVV10's steps are 10% off measured ones in bilayers and 20% in thicker stacks, for BN and dichalcogenides. It puts MoS₂'s above those of WS₂, MoSe₂ and WSe₂, where the one study of all four puts it lowest. Barriers, binding energies and gaps weren't checked against measurements, and the one wall's width that was is 51% too large. "], "members": [{"member": "GaS", "r²SCAN+rVV10": 2.724, "LDA": 2.386, "HSE06": 3.207}, {"member": "H-MoTe₂", "r²SCAN+rVV10": 1.128, "LDA": 1.181, "HSE06": 1.45}, {"member": "HfS₂", "r²SCAN+rVV10": 1.597, "LDA": 0.956, "HSE06": 2.073}, {"member": "MgCl₂", "r²SCAN+rVV10": 6.815, "LDA": 5.849, "HSE06": 7.354}, {"member": "PtSe₂", "r²SCAN+rVV10": 1.553, "LDA": 1.34, "HSE06": 1.904}, {"member": "PtS₂", "r²SCAN+rVV10": 1.994, "LDA": 1.728, "HSE06": 2.633}, {"member": "SnS₂", "r²SCAN+rVV10": 1.932, "LDA": 1.438, "HSE06": 2.447}, {"member": "ZrS₂", "r²SCAN+rVV10": 1.454, "LDA": 0.885, "HSE06": 1.941}], "agreement": {"margin": 0.02, "all methods": {"on_each_member's_sign": {"agree": 8, "disagree": 0}, "on_each_pair's_order": {"agree": 24, "disagree": 4}}, "LDA against r²SCAN+rVV10": {"on_each_member's_sign": {"agree": 8, "disagree": 0}, "on_each_pair's_order": {"agree": 25, "disagree": 3}, "mean_difference": -0.429, "mean_absolute_difference_as_percent_of_the_mean_size": 18.4, "mean_absolute_difference_in_changes_between_members_as_percent_of_their_mean_size": 21.6}, "HSE06 against r²SCAN+rVV10": {"on_each_member's_sign": {"agree": 8, "disagree": 0}, "on_each_pair's_order": {"agree": 27, "disagree": 1}, "mean_difference": 0.476, "mean_absolute_difference_as_percent_of_the_mean_size": 19.9, "mean_absolute_difference_in_changes_between_members_as_percent_of_their_mean_size": 6.9}}}]}